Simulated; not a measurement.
{"formula": "C16H10N4O4PbS2", "space_group": "P2/c", "property": "electric field gradients and quadrupole couplings", "method": {"name": "r²SCAN+rVV10", "program": "dft", "known_error": "In our tests on 74 crystals, 83 quadrupole couplings of various elements lay typically 10% from the measured ones, and within 25% four times in five, though small ones can be far off."}, "notes": ["The gradients are for atoms at rest. Vzz is the tensor's principal value of largest size. A coupling is the size of eQVzz/h, for the isotope's tabulated quadrupole moment Q (Stone, IAEA, INDC(NDS)-0833, 2021). A site's number counts its element's sites in the structure's order.", "Spin–orbit coupling is left out, which can move the gradients at and beside Pb. In our tests it moved some heavy elements' by next to nothing, and Bi's in Bi₂Se₃ by over half.", "We haven't compared a gradient at Pb with measurement, so the known error doesn't cover it.", "Our tests had no ²H, and no ¹⁴N in a molecule. Where water or a CH₃, NH₃ or NH₄ group turns, a measured coupling is an average, and can be far smaller.", "The remaining notes are on the crystal's structure and ground state.", "In a crystal of molecules, the gap in r²SCAN+rVV10 was typically 35 to 45% narrower than by G₀W₀ in our tests."], "caution": "Some of these results are doubtful; see the notes after them.", "values": {"sites": {"Pb": {"Vzz_1e21_V_per_m2": -33.2, "asymmetry": 0.75}, "C1": {"Vzz_1e21_V_per_m2": 3.75, "asymmetry": 0.49}, "C2": {"Vzz_1e21_V_per_m2": 2.9, "asymmetry": 0.21}, "C3": {"Vzz_1e21_V_per_m2": 1.39, "asymmetry": 0.85}, "C4": {"Vzz_1e21_V_per_m2": -2.35, "asymmetry": 0.49}, "C5": {"Vzz_1e21_V_per_m2": 3.09, "asymmetry": 0.14}, "C6": {"Vzz_1e21_V_per_m2": -2.12, "asymmetry": 0.58}, "C7": {"Vzz_1e21_V_per_m2": -2.39, "asymmetry": 0.94}, "C8": {"Vzz_1e21_V_per_m2": 2.16, "asymmetry": 0.31}, "O1": {"Vzz_1e21_V_per_m2": 9.54, "asymmetry": 0.92, "isotope": "17O", "quadrupole_coupling_size_MHz": 5.91, "highest_NQR_line_MHz": 1.58}, "O2": {"Vzz_1e21_V_per_m2": 9.63, "asymmetry": 0.99, "isotope": "17O", "quadrupole_coupling_size_MHz": 5.96, "highest_NQR_line_MHz": 1.58}, "N1": {"Vzz_1e21_V_per_m2": -6.76, "asymmetry": 0.5, "Vzz_axis": "at 88° to the line to its nearest atom, an H", "isotope": "14N", "quadrupole_coupling_size_MHz": 3.34, "highest_NQR_line_MHz": 2.92}, "N2": {"Vzz_1e21_V_per_m2": -5.4, "asymmetry": 0.93, "Vzz_axis": "at 58° to its shortest bond (to C)", "isotope": "14N", "quadrupole_coupling_size_MHz": 2.67, "highest_NQR_line_MHz": 2.63}, "H1": {"Vzz_1e21_V_per_m2": 2.84, "asymmetry": 0.04, "isotope": "2H", "quadrupole_coupling_size_MHz": 0.196, "highest_NQR_line_MHz": 0.149}, "H2": {"Vzz_1e21_V_per_m2": 3.14, "asymmetry": 0.19, "isotope": "2H", "quadrupole_coupling_size_MHz": 0.217, "highest_NQR_line_MHz": 0.173}, "H3": {"Vzz_1e21_V_per_m2": 2.88, "asymmetry": 0.06, "isotope": "2H", "quadrupole_coupling_size_MHz": 0.199, "highest_NQR_line_MHz": 0.152}, "H4": {"Vzz_1e21_V_per_m2": 2.66, "asymmetry": 0.22, "isotope": "2H", "quadrupole_coupling_size_MHz": 0.184, "highest_NQR_line_MHz": 0.148}, "H5": {"Vzz_1e21_V_per_m2": 2.89, "asymmetry": 0.08, "isotope": "2H", "quadrupole_coupling_size_MHz": 0.199, "highest_NQR_line_MHz": 0.153}, "S": {"Vzz_1e21_V_per_m2": -18.3, "asymmetry": 0.92, "isotope": "33S", "quadrupole_coupling_size_MHz": 30.7, "highest_NQR_line_MHz": 17.4}}}, "structure": {"cell": {"a": 10.93, "b": 4.741, "c": 15.47, "beta": 99.66}, "sites": [["Pb", "2e", 0, -0.0037, 0.25], ["C", "4g", 0.1411, 0.3997, 0.1817], ["C", "4g", 0.156, 0.2484, 0.5652], ["C", "4g", 0.2117, 0.3853, 0.6423], ["C", "4g", 0.2235, 0.0456, 0.5301], ["C", "4g", 0.3341, 0.3184, 0.6808], ["C", "4g", 0.3277, 0.3265, 0.9578], ["C", "4g", 0.3466, 0.0249, 0.0686], ["C", "4g", 0.4015, 0.1169, 0.6446], ["O", "4g", 0.0315, 0.3357, 0.144], ["O", "4g", 0.187, 0.2828, 0.254], ["N", "4g", 0.3574, 0.4716, 0.406], ["N", "4g", 0.4022, 0.2301, 0.0273], ["H", "4g", 0.0627, 0.3043, 0.5345], ["H", "4g", 0.2953, 0.3987, 0.3544], ["H", "4g", 0.3758, 0.4308, 0.7393], ["H", "4g", 0.4424, 0.3748, 0.4251], ["H", "4g", 0.4964, 0.0674, 0.6735], ["S", "4g", 0.1793, 0.1651, 0.9383]], "relaxed_in": "r²SCAN+rVV10", "starting_structure": "a measured one from the Crystallography Open Database"}, "ground_state": {"method": "r²SCAN+rVV10", "program": "dft", "energy_above_hull_meV_per_atom": 180, "magnetic_order": "none"}, "notes_on_the_results": {"notes": ["By Löwdin's projections, N1's p orbital along the axis of Vzz holds 1.63 electrons, and the two across it 1.30 each on average; N2's p orbital along the axis of Vzz holds 1.52 electrons, and the two across it 1.23 each on average. These counts move charge from anions to cations, so they compare only between sites with like neighbours, and to about 0.03 electron. In our tests such counts followed large changes of a gradient, but not always those of about 10%.", "Where the asymmetry is near 1, Vzz's sign and axis say little."]}, "run_times": {"this_property": ["r²SCAN+rVV10 single point with electric field gradients (74 atoms, 48 k-points): 39 s on 16 vCPUs (Intel Xeon).", "r²SCAN+rVV10 single point (74 atoms, 48 k-points): 22 s on 16 vCPUs (AMD EPYC).", "Together these used 16 vCPU-minutes."]}}